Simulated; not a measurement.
{"material": "amorphous In₅₈Sn₂₆W₁₆ oxide", "nominal_atomic_percent": {"In": 20.21, "O": 65.16, "Sn": 9.06, "W": 5.57}, "how_its_cells_were_made": "The learned potential PET-MAD-S 1.6 cooled 6 melts of about 99 atoms (starting temperature 3300 to 4100 K) at 73 to 90 K/ps, with its pressure corrected to DFT's, to 45% of their starting temperature, and then to 300 K in a few ps. VASP, in r²SCAN+rVV10 without spin, then relaxed each glass's atoms and volume at 0 K. Springs kept the hot anions from pairing. So fast a quench leaves more disorder than a real glass has, and the composition may really crystallise or unmix.", "cell": "Number 2 of 6. One cell's values scatter about the glass's.", "atoms_in_the_cell": {"In": 20, "O": 63, "Sn": 9, "W": 5}, "structure": {"method": "A learned potential's quench, last relaxed in r²SCAN+rVV10 by our DFT code.", "cubic_cell_side_angstrom": 10.887, "positions_angstrom": {"In": [[1.41, 8.94, 5.33], [2.72, 10.67, 8.16], [9.96, 6.5, 4.48], [0.14, 7.49, 8.29], [2.58, 3.89, 2.68], [9.42, 7.51, 0.97], [4.86, 6.92, 1.27], [1.52, 4.78, 5.5], [8.25, 9.43, 9.73], [10.4, 1.1, 8.9], [4.99, 3.66, 10.56], [9.66, 0.53, 2.07], [10.19, 4.51, 7.76], [1.5, 5.45, 10.75], [7.17, 6.96, 6.75], [7.16, 6.97, 3.44], [6.19, 1.6, 7.69], [1.27, 9.2, 10.76], [3.97, 1.97, 5.38], [0.73, 1.5, 5.32]], "O": [[8.67, 4.78, 4.93], [4.47, 3.7, 1.74], [4.94, 10.38, 1.58], [7.92, 7.5, 10.4], [10.2, 8.63, 10.04], [2.1, 7.79, 9.11], [1.08, 10.67, 4.17], [5.71, 5.54, 10.83], [7.76, 2.35, 6.06], [8.4, 10.31, 5.25], [8.73, 9.49, 1.65], [5.38, 8.05, 5.96], [5.52, 0.59, 6.05], [0.99, 5.37, 3.54], [0.82, 10.34, 8.91], [3.42, 6.4, 6.8], [1.5, 4.21, 7.44], [1.2, 2.26, 9.39], [7.92, 2.96, 3.2], [10.49, 3.28, 5.82], [4.53, 2.99, 7.2], [0.77, 0.22, 1.23], [4.85, 10.8, 8.6], [3.06, 9.5, 6.49], [2.43, 8.93, 1.82], [8.36, 5.66, 7.92], [6.63, 2.65, 0.9], [10.63, 8.83, 6.65], [2.89, 1.63, 2.01], [7.54, 0.6, 2.44], [3.67, 2.26, 9.95], [6.62, 8.05, 1.68], [5.01, 7.01, 3.45], [6.76, 10.28, 10.84], [2.86, 10.67, 10.5], [10.0, 1.74, 3.85], [5.85, 6.6, 8.37], [9.0, 6.43, 2.61], [6.51, 5.1, 2.68], [8.46, 4.7, 10.8], [9.36, 1.28, 0.05], [0.05, 6.15, 6.38], [2.18, 2.84, 4.53], [3.29, 4.99, 9.51], [5.35, 2.76, 4.02], [10.35, 0.59, 6.75], [3.48, 4.99, 4.47], [3.76, 0.1, 4.16], [0.26, 8.08, 3.78], [0.0, 5.72, 9.35], [8.16, 8.69, 7.66], [1.49, 3.63, 0.9], [8.22, 7.51, 5.09], [2.35, 1.45, 6.9], [8.39, 0.17, 8.28], [6.57, 2.92, 9.22], [2.96, 6.02, 1.57], [2.84, 7.65, 4.44], [5.9, 5.6, 5.58], [9.35, 2.87, 8.69], [4.45, 8.09, 10.37], [6.19, 9.59, 3.77], [0.64, 7.15, 0.95]], "Sn": [[7.31, 5.83, 9.64], [8.22, 2.81, 10.39], [1.72, 7.18, 2.73], [2.81, 3.05, 8.26], [2.44, 10.72, 2.68], [3.88, 6.81, 8.75], [4.8, 10.09, 10.46], [2.0, 1.73, 0.24], [4.82, 9.79, 5.34]], "W": [[8.83, 3.01, 4.83], [4.38, 6.42, 5.15], [6.71, 9.95, 2.08], [6.18, 3.39, 2.58], [9.15, 10.03, 6.74]]}}, "density": {"method": "The volume that VASP's r²SCAN+rVV10 gave after the learned potential's quench.", "known_error": "It was 4% from the measured density (root mean square) in 45 oxide glasses and dense films.", "g_per_cm3": 6.81}, "thermal_conductivity": {"method": "Calculated by the harmonic theory of Allen and Feldman, in r²SCAN+rVV10 without spin, by our plane-wave PAW DFT code. That relaxed the cell's atoms again at its volume, to 0.003 eV/Å, and found its force constants by perturbation theory, at 500 eV and Γ. They were interpolated to 4×4×4 wavevectors, with the long-ranged forces of the Born charges. A mode's diffusivity sums its couplings to the others by the heat flux, and we gave that sum's delta function a Gaussian's standard deviation of 1 meV, which is four spacings of the lower half of the modes. The modes have Bose–Einstein statistics, and the structure is frozen at every temperature. Anharmonicity, the long free paths of sound waves, any electrons' heat and a film's interfaces are left out.", "known_error": "It usually reads low, and it failed its check on films. For about 55 bulk oxide glasses at room temperature, it gave a median 0.8 of the measured value, and 0.65 to 1.1 for eight in ten. About a quarter of those were measured as diffusivities, which we multiplied by our own heat capacities. For 19 oxide and nitride films the median was 0.8 too, but that range was 0.5 to 1.6, and it predicted the changes between one laboratory's films no better than assuming none. In–Zn and In–Ga–Zn oxides read 0.45 to 0.75, and no oxide of Hf or Zr could be checked. Other temperatures are nearly unchecked, and the cold values can be much lower still, as Si₃N₄'s was at 100 K.", "at_300_k_w_per_m_k": 0.709, "along_x_y_and_z_at_300_k_w_per_m_k": [0.739, 0.623, 0.764], "by_temperature_w_per_m_k": {"100 K": 0.404, "150 K": 0.526, "200 K": 0.609, "250 K": 0.668, "300 K": 0.709, "400 K": 0.759, "500 K": 0.787, "600 K": 0.803}}, "dielectric_response": {"method": "Perturbation theory in r²SCAN+rVV10 by our DFT code, on a shifted 2×2×2 mesh, with the ions' part from the harmonic modes at Γ. One soft mode can dominate that part in a cell.", "known_error": "These weren't themselves checked against measurements. In 356 oxide cells both constants were a median 2% above those of a method in VASP, whose static constant erred by about 25% against measured oxides. That one was 1.6 to 1.8 times too high for five of nine films with much La or Zr, and only 0.4 to 0.6 of the four highest measured constants, those of Nb₂O₅, SrTa₂O₆, LaLuO₃ and a bismuth borate.", "electronic_dielectric_constant": 4.36, "static_dielectric_constant": 18.2, "mean_born_charges_e": {"In": 3.42, "O": -2.12, "Sn": 3.99, "W": 5.8}}, "run_times": ["r²SCAN+rVV10 relaxation, perturbation theory with a field and Allen–Feldman sums in our DFT code (97 atoms): 615 s on 16 vCPUs (AMD EPYC)."]}